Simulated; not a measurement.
{"formula": "Ba3PTe", "space_group": "P2_1/m", "property": "band gap", "method": {"name": "HSE06, without phonons or spin–orbit coupling", "program": "dft", "known_error": "In our tests HSE06 left no gap in two magnets that are measured to have one of about 1 eV or more."}, "notes": ["The calculation keeps the crystal's symmetry, so it could miss a gap that needs orbitals or charges to order, or atoms to pair.", "The remaining notes are on the crystal's structure and ground state.", "r²SCAN+rVV10 can give a metal moments that are too large, or that the real one lacks, and can choose the wrong order."], "caution": "The crystal's structure or ground state is in some doubt; see the notes after the results.", "structure": {"cell": {"a": 9.867, "b": 4.621, "c": 9.888, "beta": 104.3}, "sites": [["Ba", "2e", 0.0603, 0.25, 0.3408], ["Ba", "2e", 0.2544, 0.25, 0.9975], ["Ba", "2e", 0.614, 0.25, 0.35], ["P", "2e", 0.1717, 0.25, 0.6757], ["Te", "2e", 0.6761, 0.25, 0.7187]], "relaxed_in": "r²SCAN+rVV10", "starting_structure": "a calculated one from the Alexandria database"}, "values": {"band_gap_eV": 0.0}, "ground_state": {"method": "r²SCAN+rVV10", "program": "dft", "energy_above_hull_meV_per_atom": 68, "band_gap_eV": 0.0, "band_gap_with_spin_orbit_eV": 0.0, "magnetic_order": "ferromagnetic", "kind_of_order_is_decided_in_this_method": false}, "notes_on_the_results": {"notes": ["The valence and conduction bands overlap, by at least 0.64 eV.", "Neither spin has a gap at the Fermi level in HSE06.", "The remaining notes are on the crystal's structure and ground state.", "The magnetic order is undecided, since a rougher run with opposed spins, which are slight within the atomic spheres, ended near or below parallel spins and wasn't followed up."]}, "run_times": {"this_property": ["HSE06 single point with band energies (10 atoms, 48 k-points, bands at 5 k-points, spin-polarised): 46 s on 32 vCPUs (AMD EPYC)."]}}